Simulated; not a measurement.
{"title": "On LaF₃(0001), one La atom takes 1 NMe₂ in exchange for the surface's halide", "sort": "ligand exchange", "process": "A model of a step in thermal atomic layer etching. Materials and reagents are varied systematically, so this pair needn't be a known or workable etch.", "surface": "LaF₃(0001). The reacting atom is one of the top La atoms, chosen for its low coordination. It starts with 9 F as neighbours, of which no F is terminal.", "notation": "Each energy is that of its equation's right side less the left, so it's negative where energy is released. What isn't in square brackets is a gas. NMe₂ is dimethylamide.", "series": [{"series": "On fluorides and fluorinated surfaces, a metal atom takes 1 NMe₂ in exchange for the surface's halide", "what_changes": "the surface", "here": "LaF₃(0001)"}, {"series": "On LaF₃(0001), one La atom takes 1 of an anionic ligand in exchange for the surface's halide", "what_changes": "the ligand", "here": "NMe₂"}, {"series": "On LaF₃(0001), one La atom takes one NMe₂ after another", "what_changes": "their number", "here": 1}], "method": {"slab": "The slab was cut from the crystal, at r²SCAN+rVV10's lattice, as a stoichiometric and nonpolar one whose ending the learned potential PET-MAD chose. Both its sides were relaxed in r²SCAN+rVV10 before its lowest atoms were held. For this record DFT relaxed all but the 24 held atoms of the slab's 108 (La₂₇F₈₁), in a periodic cell of 12.39 by 12.39 Å at 60° (1.33 nm²) that is 30 Å high.", "dft": "Plane-wave PAW DFT in our DFT code, with a cutoff of 570 eV (around which the plane waves fade out), the Γ point alone, Gaussian smearing of 0.02 eV and a dipole correction. Each gas is one molecule in a box, at the same cutoff. Structures were converged on r²SCAN+rVV10's own forces, to 0.03 eV/Å unless a doubt says otherwise, by our optimiser, in which a learned potential only chooses the next point. Each energy is then a single point with a search for lower electronic states, magnetic ones included. The values in HSE06-D3(BJ), rev-vdW-DF2, RPBE and ωB97M-V are such single points on r²SCAN+rVV10's structures, and not those methods' own minima or saddles. RPBE has no dispersion term, so can put a state that dispersion binds, as it does a large adsorbed molecule, far too high.", "search": "Each changed surface was searched with the potential PET-MAD-S 1.6, learned from r²SCAN without spin, with D3(BJ) added, in 144 to 480 relaxations from random starts, short hot dynamics, ligands placed anew and hops of anions. Only forms in which every ligand is whole and bonded to the reacting atom, and no other metal atom has moved by over 1.6 Å, were counted. Those counts include a deeper search, from new starts and with more moves of anions, for the surface without its La atom and 3 F. The vacancy was also searched without the limit on moves, which gained 0.1 eV at most. Molecules' shapes and spins were searched with the learned potential OrbMol-v2. DFT relaxed the lowest one or few of each, and its own lowest is given. A lower form may exist.", "crystal": "The bulk crystal is LaF₃ in the space group P-3c1, relaxed in r²SCAN+rVV10, with a 4×4×3 mesh of k-points."}, "known_errors": ["This sort missed our check against the temperatures at which chlorosilanes and TiCl₄ begin to etch fluoride powders, which tests only an order. Over 17 cases, the energy of an atom's whole removal from one flat face in r²SCAN+rVV10 put 28 of 38 like pairs (74%) in the measured order, where the mark was 75% and chance gives 50%. Those cases rest on seven slabs, and no other ligand or sort of surface was tested.", "A search with twice the effort and another seed led DFT to a form of one of the changed surfaces over 0.1 eV lower in 11 of 46 repeated cases (by up to 1.33 eV). Those repeats were made without any deeper search. On halides, slabs with 1.5 to 2.1 times the atoms changed 12 cases' energies by 0.076 eV on average (2.1% of their mean size), and by at most 0.22. VASP, on the same structures and where it found the same total moments, changed 26 cases' energies by 0.035 eV on average (1.3% of their mean size), and by at most 0.18. A finer k-mesh changed 24 cases' energies by 0.007 eV on average (0.2% of their mean size), and by at most 0.08.", "With two or more ligands on the atom, one search alone can miss a far lower form. ", "Molecules and crystals passed our check of the changes between like cases, against measured or tabulated enthalpies, which include the vibrations that these energies lack. r²SCAN+rVV10's mean errors, with their shares of the enthalpies' mean size, were 0.17 eV (5%) for 19 sublimations of halides, 0.10 eV (9%) for 13 gaseous dimers and adducts, 0.31 eV (33%) for 9 gas reactions that each exchange two to four F for Cl (half of it from InF₃ alone) and 0.33 eV (35%) for 4 reactions that form gaseous acetylacetonates. In the first two groups its values mostly lie above the enthalpies. On r²SCAN+rVV10's structures the four shares were 4, 8, 50 and 52% in HSE06-D3(BJ); 11, 10, 39 and 46% in rev-vdW-DF2; 43, 42, 41 and 53% in RPBE; 4, 5, 35 and 24% in ωB97M-V.", "Energies are electronic ones, extrapolated to no smearing, with no zero-point, thermal or entropy terms and no spin–orbit coupling. They hold for this slab and coverage, and the slab's size wasn't varied for this case.", "These are differences between minima. No barrier was calculated, nor any decomposition of the ligands, and each gas is the one written molecule, though some would condense or form larger ones."], "values": [{"quantity": "energy to take up the last ligand from its acid", "definition": "[the starting surface] + HNMe₂ → [the surface with 1 NMe₂ on its La atom and 1 F fewer] + HF", "eV": {"r²SCAN+rVV10": 1.81, "HSE06-D3(BJ)": 1.67, "rev-vdW-DF2": 1.74, "RPBE": 2.24, "ωB97M-V": 1.75}, "agreement": "The 4 methods with dispersion agree on the sign, and span 0.14 eV, or 8% of r²SCAN+rVV10's value. RPBE, without dispersion, has the same sign as r²SCAN+rVV10."}, {"quantity": "energy for the atom to leave with its ligands", "definition": "[the surface with 1 NMe₂ on its La atom and 1 F fewer] → [the surface without its La atom and 3 F] + LaF₂(NMe₂)", "eV": {"r²SCAN+rVV10": 5.99, "HSE06-D3(BJ)": 5.63, "rev-vdW-DF2": 5.03, "RPBE": 2.33, "ωB97M-V": 6.28}, "agreement": "The 4 methods with dispersion agree on the sign, and span 1.25 eV, or 21% of r²SCAN+rVV10's value. RPBE, without dispersion, has the same sign as r²SCAN+rVV10."}, {"quantity": "energy for the atom to leave as its plain halide", "definition": "[the starting surface] → [the surface without its La atom and 3 F] + LaF₃", "eV": {"r²SCAN+rVV10": 6.3, "HSE06-D3(BJ)": 5.88, "rev-vdW-DF2": 5.32, "RPBE": 3.04, "ωB97M-V": 6.5}, "agreement": "The 4 methods with dispersion agree on the sign, and span 1.18 eV, or 19% of r²SCAN+rVV10's value. RPBE, without dispersion, has the same sign as r²SCAN+rVV10."}, {"quantity": "energy of the whole removal from this site", "definition": "[the starting surface] + HNMe₂ → [the surface without its La atom and 3 F] + LaF₂(NMe₂) + HF", "eV": {"r²SCAN+rVV10": 7.8, "HSE06-D3(BJ)": 7.3, "rev-vdW-DF2": 6.77, "RPBE": 4.57, "ωB97M-V": 8.03}, "agreement": "The 4 methods with dispersion agree on the sign, and span 1.26 eV, or 16% of r²SCAN+rVV10's value. RPBE, without dispersion, has the same sign as r²SCAN+rVV10."}, {"quantity": "energy of the whole removal from the bulk crystal", "definition": "[one La atom's share of the bulk crystal] + HNMe₂ → LaF₂(NMe₂) + HF", "eV": {"r²SCAN+rVV10": 6.07, "HSE06-D3(BJ)": 5.83, "rev-vdW-DF2": 5.38, "RPBE": 3.91, "ωB97M-V": 6.27}, "agreement": "The 4 methods with dispersion agree on the sign, and span 0.89 eV, or 15% of r²SCAN+rVV10's value. RPBE, without dispersion, has the same sign as r²SCAN+rVV10."}, {"quantity": "energy to take up the last ligand from another reagent", "definition": "[the starting surface] + Ga(NMe₂)₃ → [the surface with 1 NMe₂ on its La atom and 1 F fewer] + GaF(NMe₂)₂", "eV": {"r²SCAN+rVV10": 1.08, "HSE06-D3(BJ)": 0.99, "rev-vdW-DF2": 1.05, "RPBE": 1.33, "ωB97M-V": 1.05}, "agreement": "The 4 methods with dispersion agree on the sign, and span 0.09 eV, or 8% of r²SCAN+rVV10's value. RPBE, without dispersion, has the same sign as r²SCAN+rVV10."}, {"quantity": "energy of the whole removal from this site by that reagent", "definition": "[the starting surface] + Ga(NMe₂)₃ → [the surface without its La atom and 3 F] + LaF₂(NMe₂) + GaF(NMe₂)₂", "eV": {"r²SCAN+rVV10": 7.07, "HSE06-D3(BJ)": 6.62, "rev-vdW-DF2": 6.08, "RPBE": 3.66, "ωB97M-V": 7.34}, "agreement": "The 4 methods with dispersion agree on the sign, and span 1.26 eV, or 18% of r²SCAN+rVV10's value. RPBE, without dispersion, has the same sign as r²SCAN+rVV10."}], "states": {"about": "All of these are r²SCAN+rVV10's, unless a key names another method. An atom's number is its place in the cell, and a bonded neighbour is any atom within about 1.3 times the sum of the covalent radii. A slab's gap and edges are those of the whole thin slab at its k-points, surface states and underside included, so they aren't the material's own. Where a molecule has no bound empty level, its LUMO is a state of its box. The dipole is the whole cell's, and is positive where its positive end is on top. Numbers differ from state to state. Positions are those of the reacting atom, its ligands and their bonded neighbours, or of the atoms around a vacancy, with the vacuum along +z.", "each": [{"state": "the starting surface", "formula": "La₂₇F₈₁", "bonded_neighbours_Å": {"La27": "9 F at 2.37 to 2.97"}, "bonds_that_tie_it_to_the_surface_Å": {"La27": [2.37, 2.41, 2.42, 2.43, 2.48, 2.49, 2.51, 2.59, 2.97]}, "bader_charges_e": {"La27": 2.39}, "gap_eV": {"r²SCAN+rVV10": 6.93, "HSE06-D3(BJ)": 9.03}, "band_edges_from_the_vacuum_eV": {"r²SCAN+rVV10": {"highest_filled": -8.97, "lowest_empty": -2.04}, "HSE06-D3(BJ)": {"highest_filled": -10.04, "lowest_empty": -1.01}}, "dipole_e_Å": 0.01, "positions_Å": "La27 4.07 2.27 14.47; F65 6.55 1.16 13.26; F75 4.26 2.13 12.07; F83 3.93 4.47 13.26; F84 1.91 1.52 13.26; F85 4.13 0.00 13.67; F86 2.06 3.58 15.10; F87 6.19 3.58 14.66; F98 5.65 0.96 15.67; F99 2.54 0.83 15.67"}, {"state": "the surface with 1 NMe₂ on its La atom and 1 F fewer", "formula": "La₂₇C₂H₆NF₈₀", "other_starts_relaxed_by_dft_lie_higher_by_eV": [0.0, 0.0, 0.02], "bonded_neighbours_Å": {"La27": "8 F at 2.40 to 2.98, N108 2.54"}, "bonds_that_tie_it_to_the_surface_Å": {"La27": [2.4, 2.41, 2.44, 2.49, 2.5, 2.59, 2.68, 2.98]}, "ligands'_bonds_to_metal_atoms_Å": ["NMe₂: N108–La7 2.75, N108–La27 2.54"], "rise_from_its_starting_place_Å": 0.02, "bader_charges_e": {"La27": 2.34, "N108": -1.21, "sum over the ligands": -0.65}, "gap_eV": {"r²SCAN+rVV10": 3.34, "HSE06-D3(BJ)": 4.89}, "band_edges_from_the_vacuum_eV": {"r²SCAN+rVV10": {"highest_filled": -5.17, "lowest_empty": -1.83}, "HSE06-D3(BJ)": {"highest_filled": -5.79, "lowest_empty": -0.9}}, "dipole_e_Å": 0.22, "positions_Å": "La7 6.21 -1.18 14.58; La19 8.48 2.49 14.45; La27 4.17 2.22 14.49; F74 4.36 2.15 12.09; F82 3.98 4.53 13.35; F83 2.09 1.64 13.22; F84 4.01 -0.15 14.10; F85 2.24 3.53 15.22; F86 6.21 3.62 14.74; F97 6.43 1.19 13.48; F98 1.80 0.80 15.62; N108 5.38 0.84 16.25; C109 4.52 0.08 17.16; C110 6.36 1.51 17.09; H111 4.02 0.73 17.90; H112 5.09 -0.67 17.75; H113 3.75 -0.46 16.63; H114 5.89 2.01 17.95; H115 6.87 2.32 16.56; H116 7.13 0.84 17.50"}, {"state": "HNMe₂", "formula": "C₂H₇N", "bonded_neighbours_Å": {"H1": "N2 1.01"}, "bader_charges_e": {"H1": 0.34, "N2": -1.03}}, {"state": "HF", "formula": "HF", "bonded_neighbours_Å": {"H1": "F2 0.92"}, "bader_charges_e": {"H1": 0.72, "F2": -0.72}}, {"state": "the surface without its La atom and 3 F", "formula": "La₂₆F₇₈", "other_starts_relaxed_by_dft_lie_higher_by_eV": [0.05, 0.15], "bonded_neighbours_Å": {"F82": "La15 2.37, La26 2.47, La14 2.67", "F73": "La25 2.37, La26 2.58, La24 2.66", "F81": "La5 2.45, La24 2.46, La22 2.61", "F94": "La7 2.43, La19 2.55, La25 2.61", "F84": "La19 2.33, La22 2.37", "F83": "La7 2.31, La14 2.42", "F95": "La14 2.32, La15 2.37", "La15": "8 F at 2.37 to 2.96"}, "gap_eV": {"r²SCAN+rVV10": 6.39, "HSE06-D3(BJ)": 8.53}, "dipole_e_Å": 0.2, "positions_Å": "La15 0.14 2.26 14.46; F73 4.30 2.24 11.92; F81 4.04 4.77 13.41; F82 2.01 1.29 13.35; F83 4.10 -0.75 15.29; F84 -5.83 3.83 15.07; F94 6.53 1.07 13.49; F95 1.17 0.60 15.81"}, {"state": "LaF₂(NMe₂)", "formula": "LaC₂H₆NF₂", "other_starts_relaxed_by_dft_lie_higher_by_eV": [0.0], "bonded_neighbours_Å": {"La1": "F2 2.12, F3 2.12, N4 2.25"}, "bader_charges_e": {"La1": 2.13, "F2": -0.76, "F3": -0.76, "N4": -1.24}, "homo_lumo_gap_eV": {"r²SCAN+rVV10": 3.37, "HSE06-D3(BJ)": 3.76}, "positions_Å": "La1 6.92 7.76 8.10; F2 5.99 7.70 6.19; F3 6.47 6.29 9.56; N4 9.13 8.14 7.96; C5 9.83 8.65 6.80; C6 10.03 7.76 9.02; H7 10.54 7.92 6.39; H8 10.41 9.56 7.03; H9 9.12 8.90 6.00; H10 10.75 6.99 8.71; H11 9.48 7.35 9.87; H12 10.62 8.62 9.40"}, {"state": "LaF₃", "formula": "LaF₃", "bonded_neighbours_Å": {"La1": "F2 2.10, F3 2.10, F4 2.10"}, "bader_charges_e": {"La1": 2.24, "F4": -0.75}}, {"state": "Ga(NMe₂)₃", "formula": "GaC₆H₁₈N₃", "bonded_neighbours_Å": {"Ga1": "N11 1.81, N20 1.81, N2 1.81"}, "bader_charges_e": {"Ga1": 1.65, "N20": -1.27}}, {"state": "GaF(NMe₂)₂", "formula": "GaC₄H₁₂N₂F", "bonded_neighbours_Å": {"Ga1": "F2 1.76, N3 1.79, N12 1.79"}, "bader_charges_e": {"Ga1": 1.75, "F2": -0.75, "N12": -1.28}}]}, "run_times": ["r²SCAN+rVV10 relaxation in our DFT code, with the learned potential PET-MAD choosing the steps, 11 runs (104 to 116 atoms): 36 to 263 s each on 16 vCPUs (AMD EPYC, Intel Xeon).", "r²SCAN+rVV10 single point in our DFT code, with a search for lower electronic states, 11 runs (104 to 116 atoms): 54 to 504 s each on 16 vCPUs (AMD EPYC, Intel Xeon).", "search for low forms with the learned potential PET-MAD and D3(BJ), 5 runs (104 to 116 atoms): 1,548 to 3,701 s each on 16 vCPUs (AMD EPYC, Intel Xeon).", "search for low forms with the learned potential PET-MAD and D3(BJ) (108 atoms): 1,878 s on 32 vCPUs (AMD EPYC).", "rev-vdW-DF2 single point in our DFT code, with a search for lower electronic states, 4 runs (104 to 116 atoms): 42 to 74 s each on 16 vCPUs (AMD EPYC).", "RPBE single point in our DFT code, with a search for lower electronic states, 4 runs (104 to 116 atoms): 34 to 60 s each on 16 vCPUs (AMD EPYC).", "HSE06-D3(BJ) single point in our DFT code, with a search for lower electronic states, 2 runs (104 to 108 atoms): 15 to 16 s each on one H100.", "ωB97M-V single point in our DFT code, with a search for lower electronic states, 3 runs (104 to 108 atoms): 33 to 36 s each on one H200.", "HSE06-D3(BJ) single point in our DFT code, with a search for lower electronic states (116 atoms): 546 s on 16 vCPUs (Intel Xeon).", "ωB97M-V single point in our DFT code, with a search for lower electronic states (116 atoms): 1,296 s on 16 vCPUs (AMD EPYC).", "search for a molecule's low forms with the learned potential OrbMol-v2, 6 runs (2 to 28 atoms): 16 to 105 s each on 8 vCPUs (AMD EPYC, Intel Xeon).", "r²SCAN+rVV10 relaxation of a molecule in our DFT code, with the learned potential OrbMol-v2 choosing the steps, 7 runs (2 to 28 atoms): 12 to 53 s each on 16 vCPUs (AMD EPYC, Intel Xeon).", "r²SCAN+rVV10 single point of a molecule in our DFT code, with a search for lower electronic states, 5 runs (2 to 12 atoms): 30 to 152 s each on 8 vCPUs (AMD EPYC, Intel Xeon).", "rev-vdW-DF2 single point of a molecule in our DFT code, with a search for lower electronic states, 4 runs (2 to 12 atoms): 18 to 83 s each on 8 vCPUs (AMD EPYC, Intel Xeon).", "RPBE single point of a molecule in our DFT code, with a search for lower electronic states, 4 runs (2 to 12 atoms): 9 to 34 s each on 8 vCPUs (AMD EPYC, Intel Xeon).", "HSE06-D3(BJ) single point of a molecule in our DFT code, with a search for lower electronic states, 3 runs (2 to 10 atoms): 19 to 29 s each on 8 vCPUs (AMD EPYC).", "ωB97M-V single point of a molecule in our DFT code, with a search for lower electronic states, 3 runs (2 to 10 atoms): 66 to 84 s each on 8 vCPUs (AMD EPYC).", "HSE06-D3(BJ) single point of a molecule in our DFT code, with a search for lower electronic states (12 atoms): 43 s on 16 vCPUs (AMD EPYC).", "ωB97M-V single point of a molecule in our DFT code, with a search for lower electronic states (12 atoms): 194 s on 16 vCPUs (Intel Xeon).", "HSE06-D3(BJ) single point in our DFT code, with a search for lower electronic states (104 atoms): 16 s on one H200.", "r²SCAN+rVV10 single point of a molecule in our DFT code, with a search for lower electronic states, 2 runs (20 to 28 atoms): 36 to 44 s each on 16 vCPUs (AMD EPYC).", "rev-vdW-DF2 single point of a molecule in our DFT code, with a search for lower electronic states, 2 runs (20 to 28 atoms): 24 s each on 16 vCPUs (AMD EPYC).", "RPBE single point of a molecule in our DFT code, with a search for lower electronic states, 2 runs (20 to 28 atoms): 15 to 16 s each on 16 vCPUs (AMD EPYC).", "HSE06-D3(BJ) single point of a molecule in our DFT code, with a search for lower electronic states, 2 runs (20 to 28 atoms): 13 to 15 s each on one H200.", "ωB97M-V single point of a molecule in our DFT code, with a search for lower electronic states, 2 runs (20 to 28 atoms): 17 to 29 s each on one H200.", "r²SCAN+rVV10 single point of the bulk crystal in our DFT code, with a search for lower electronic states (24 atoms): 11 s on 16 vCPUs (AMD EPYC).", "rev-vdW-DF2 single point of the bulk crystal in our DFT code, with a search for lower electronic states (24 atoms): 9 s on 16 vCPUs (AMD EPYC).", "RPBE single point of the bulk crystal in our DFT code, with a search for lower electronic states (24 atoms): 9 s on 16 vCPUs (AMD EPYC).", "HSE06-D3(BJ) single point of the bulk crystal in our DFT code, with a search for lower electronic states (24 atoms): 364 s on 16 vCPUs (AMD EPYC).", "ωB97M-V single point of the bulk crystal in our DFT code, with a search for lower electronic states (24 atoms): 36 s on one H200."]}